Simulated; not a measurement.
{"formula": "Y3Au2Al", "space_group": "P4/mmm", "property": "surface energy and work function", "of": {"face": "(1 0 0)", "terminations": ["Au2Al, with 3 Y at 1.79 Å beneath it as cut", "3 Y, with Au2Al at 1.79 Å beneath it as cut"]}, "method": {"name": "r²SCAN on a slab", "program": "dft", "known_error": "In our r²SCAN tests, work functions were 0.2 eV too low on average and up to 0.7 (37 faces of 16 crystals), and five elements' mean surface energies within 21% of measurement; compounds' are untested."}, "notes": ["The surface stress is rough: in our test on one face of a metal, it went from 0.8 to 1.9 N/m with the mesh and the thickness.", "The cut breaks 20.5 Y–Au (3.06 to 3.15 Å), 10.3 Y–Al (3.14 Å), 7.7 Y–Y (3.58 Å) and 5.1 Au–Au (3.58 Å) bonds per nm², for the two new faces together.", "The slab's two sides differ, so its energy and stress are their means, and any pair of numbers is in the order of the terminations.", "The slab is bare and stoichiometric. A learned potential (PET-OMat) chose its cut and starting positions, from which r²SCAN relaxed it, with its middle held. A reconstruction may have been missed, and no other thickness was tried.", "The values leave out spin–orbit coupling."], "values": {"mean_surface_energy_J_per_m2": 1.42, "work_function_eV": [4.37, 3.34], "mean_tensile_surface_stress_averaged_over_directions_N_per_m": 0.7, "outer_atoms_move_out_from_slab_middle_A": [{"Au": -0.16, "Al": -0.17}, {"Y": {"least": -0.25, "greatest": 0.01}}]}, "structure": {"cell": {"a": 3.579, "c": 10.884}, "sites": [["Y", "1a", 0, 0, 0], ["Y", "2g", 0, 0, 0.3296], ["Au", "2h", 0.5, 0.5, 0.1717], ["Al", "1d", 0.5, 0.5, 0.5]], "relaxed_in": "r²SCAN", "starting_structure": "a calculated one from the Alexandria database", "slab": {"atoms": 24, "thickness_A": 14.3, "surface_cell": {"a": 3.58, "b": 10.88, "gamma": 90.0}}}, "ground_state": {"method": "r²SCAN", "program": "dft", "energy_above_hull_meV_per_atom": 41, "magnetic_order": "none"}, "notes_on_the_results": {"notes": ["Another cut of this face gives 1.36 J/m²."]}, "run_times": {"this_property": ["The learned potential PET-OMat, first guess at the structure, which DFT may not use (6 atoms): 8 s on 4 vCPUs (AMD EPYC).", "The learned potential PET-OMat, screening and relaxations of candidate slabs, 3 runs (at most 112 atoms): from 13 s (1 face) to 3.0 min (14 faces) on 16 vCPUs, summing to 4.1 min.", "r²SCAN relaxation in a fixed cell, 3 runs (cell with vacuum): from 39 s (30 atoms, 33 k-points, 7 steps) to 78 s (48 atoms, 22 k-points, 6 steps) on 16 vCPUs, summing to 2.9 min.", "r²SCAN relaxation in a fixed cell (6 atoms, 121 k-points, cell with vacuum, 4 steps): 15 s on 4 vCPUs (AMD EPYC).", "r²SCAN single point, 4 runs: from 12 s (12 atoms, 912 k-points) to 71 s (48 atoms, 48 k-points, cell with vacuum) on 16 vCPUs, summing to 2.7 min.", "r²SCAN single point, 4 runs (6 atoms): from 12 s (256 k-points, cell with vacuum) to 41 s (1,664 k-points) on 4 vCPUs (AMD EPYC), summing to 80 s.", "Together these used 2.7 vCPU-hours.", "These runs were for 4 cuts of its faces together."]}}